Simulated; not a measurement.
{"formula": "SrAs4", "space_group": "P4_12_12", "property": "spin–orbit splittings at the band edges", "method": {"name": "r²SCAN with spin–orbit coupling", "program": "dft", "known_error": "In our tests on 11 semiconductors with no atom heavier than tellurium, r²SCAN's split-off energies were typically 5% under the measured ones (in Carrier and Wei, arXiv:cond-mat/0403409), while its gaps are usually too narrow, and its spin splittings have had only one test against measurement (Sakano et al., arXiv:1205.3005)."}, "notes": ["The bands, and so the gap, were made self-consistent with spin–orbit coupling, with no atom moved.", "Coordinates of k are in the reciprocal axes of the conventional cell."], "caution": "The crystal's structure or ground state is in some doubt; see the notes after the results.", "structure": {"cell": {"a": 5.865, "c": 17.14}, "sites": [["Sr", "4a", 0.2235, 0.2235, 0], ["As", "8b", 0.0233, 0.0776, 0.6203], ["As", "8b", 0.0984, 0.6811, 0.8013]], "relaxed_in": "r²SCAN+rVV10", "starting_structure": "a guess, made by putting other elements into another crystal's structure, and relaxing or resizing it with learned potentials"}, "values": {"r²SCAN_gap_without_the_coupling_eV": 1.13, "r²SCAN_gap_with_the_coupling_eV": 1.09, "valence_top_at": "near k = (0.28, 0.28, 0)", "conduction_bottom_at": "near k = (0.11, 0.11, 0)", "valence_spin_splitting_meV": 53, "conduction_spin_splitting_meV": 6}, "ground_state": {"method": "r²SCAN+rVV10", "program": "dft", "energy_above_hull_meV_per_atom": 112, "magnetic_order": "none"}, "notes_on_the_results": {"notes": ["Without the coupling, neither edge is a threefold level that lies clear of the other bands, so no split-off energy is given.", "Spins at the valence edge: the band's two branches lie 53 meV apart. The edge is a valley away from the k-points at which time reversal makes them meet, so it has no linear coefficient. Of such points the band comes nearest to the edge at Γ, 62 meV lower, near which its branches part by 2αk, with α of 0.10 eV Å along [0 0 1] and next to nothing across it.", "Spins at the conduction edge: the band's two branches lie 6.3 meV apart. The edge lies 0.170 Å⁻¹ from Γ, where time reversal makes them meet, and 170 meV lower than the band there. That is more than the splitting, so the edge has been moved by something else, and no linear coefficient describes it. Close to Γ the band's branches part by 2αk, with α of 0.15 eV Å across [0 0 1] and 0.11 along it, which doesn't count as the edge's.", "The remaining notes are on the crystal's structure and ground state.", "At its size, the gap in r²SCAN+rVV10 is typically 20 to 40% too narrow, by our tests, and can be under half the real one."]}, "run_times": {"this_property": ["r²SCAN single point, 2 runs (20 atoms): 16 s (16 k-points) and 42 s (100 k-points) on 4 vCPUs (AMD EPYC).", "r²SCAN single point with band energies, 4 runs (20 atoms, 16 k-points): from 16 s (bands at 30 k-points) to 29 s (bands at 42 k-points) on 16 vCPUs (AMD EPYC), summing to 88 s.", "r²SCAN single point with band energies (20 atoms, 16 k-points, bands at 6 k-points): 26 s on 4 vCPUs (AMD EPYC).", "r²SCAN+SOC single point with band energies (20 atoms, 16 k-points, with a search for the band edges over many further k-points): 2.6 min on 16 vCPUs (AMD EPYC).", "Together these used 70 vCPU-minutes."]}}